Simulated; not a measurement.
{"formula": "SrRh2Ga3", "space_group": "P6/mmm", "property": "plasma frequency and Fermi velocity", "method": {"name": "r²SCAN", "program": "The DFT code and BoltzTraP2 26.3.1", "known_error": "In our tests on 28 metals, its plasma frequencies missed the measured ones by 13% in the median and were mostly too high, most of all in the magnets Fe and FeSn, at 1.7 and 2.6 times the measured."}, "notes": ["BoltzTraP2 interpolated the bands from 360 irreducible k-points. The sums over the Fermi surface are at 300 K, without spin–orbit coupling. The plasma frequency is Drude's, unscreened. All electrons are taken to have one mean free path λ, which isn't calculated. Correlations that make electrons heavier are left out."], "caution": "The crystal's structure or ground state is in some doubt; see the notes after the results.", "values": {"plasma_frequency_eV": 4.45, "rms_fermi_velocity_1e5_m_per_s": 5.23, "resistivity_times_mean_free_path_1e-16_ohm_m2": 14.2, "lowest_plasma_frequency_eV": 3.61, "highest_plasma_frequency_eV": 5.78, "resistivity_times_mean_free_path_along_best_axis_1e-16_ohm_m2": 9.01, "resistivity_times_mean_free_path_along_worst_axis_1e-16_ohm_m2": 19.8}, "structure": {"cell": {"a": 5.633, "c": 3.972}, "sites": [["Sr", "1a", 0, 0, 0], ["Rh", "2c", "1/3", "2/3", 0], ["Ga", "3g", 0.5, 0, 0.5]], "relaxed_in": "r²SCAN", "starting_structure": "a calculated one from the Alexandria database"}, "ground_state": {"method": "r²SCAN", "program": "dft", "energy_above_hull_meV_per_atom": 108, "magnetic_order": "none"}, "notes_on_the_results": {"notes": ["The plasma frequency is 3.61 eV in the ab plane and 5.78 along c, with a root mean square of 4.45. On their own k-mesh, these sums have 0.50 states per eV and atom at the Fermi level.", "The resistivity times λ is 19.8 × 10⁻¹⁶ Ω m² in the ab plane and 9.01 along c, with a harmonic mean of 14.2.", "The remaining notes are on the crystal's structure and ground state.", "The crystal lies 108 meV per atom above another structure of this formula, one from OQMD in space group Cmcm."]}, "run_times": {"this_property": ["r²SCAN single point with band energies, 4 runs (6 atoms, 490 k-points): from 13 s (bands at 70 k-points) to 21 s (bands at 320 k-points) on 4 vCPUs, summing to 64 s.", "r²SCAN single point with band energies (6 atoms, 490 k-points, bands at 360 k-points): 11 s on 16 vCPUs (Intel Xeon).", "BoltzTraP2, band interpolation and Boltzmann transport, 3 runs (6 atoms, 4 bands): from 10 s (70 irreducible k-points) to 11 s (360 irreducible k-points) on 4 vCPUs (AMD EPYC), summing to 32 s.", "Together these used 9.3 vCPU-minutes."]}}